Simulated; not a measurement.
{"formula": "YCu2In", "space_group": "P6_3/mmc", "property": "relaxed structure and formation energy", "method": {"name": "r²SCAN", "program": "dft", "known_error": "On alloys and other crystals with few anions or none in our tests, it missed measured formation enthalpies by 0.05 eV per atom and volumes by 1.5% on average. Its competing phases and elements may have used any of our builds. Put on one zero, their energies agreed within 0.13 meV per atom in nine of ten, but about one magnetic run in fifty ended in another state."}, "notes": ["A learned potential took the relaxation's first steps, and DFT finished it. No distortion of lower symmetry was looked for, except any that an order of spins or orbitals brings, so the crystal may be unstable against one.", "The hull is built from a list of measured and predicted phases of these elements, in the same method. Most of those were relaxed by a learned potential and then loosely by DFT, which in a few left the potential's cell as it was.", "In our tests the cohesive energies of 22 transition metals missed by 0.4 eV per atom on average, and a compound carries its elements' errors in proportion.", "The states at the Fermi level are averaged over about 0.1 eV.", "The formation energy is relative to hcp Y (ferromagnetic in r²SCAN, unlike the real metal; the moments lower that metal by about 40 meV per Y atom), fcc Cu and tetragonal In."], "values": {"formation_energy_eV_per_atom": -0.362, "energy_above_hull_meV_per_atom": 40, "cohesive_energy_eV_per_atom": 3.94, "band_gap_eV": 0.0, "states_at_fermi_level_per_eV_per_atom": 0.58, "unenhanced_sommerfeld_coefficient_mJ_per_K2_per_mol_of_atoms": 1.37, "density_g_per_cm3": 7.4, "volume_Å3_per_atom": 18.55, "magnetic_order": "none", "dimensions_of_bonding": 3, "is_polar": false, "nearest_neighbours_Å": {"Cu–Cu": 2.64, "Cu–In": 2.72, "Y–Cu": 2.89}, "neighbours": {"Y": "8 Cu (2 at 2.89 and 6 at 2.92 Å) and 6 In at 3.35 Å", "Cu": "4 Cu (1 at 2.64 and 3 at 3.04 Å), 3 In at 2.72 Å and 4 Y (1 at 2.89 and 3 at 2.92 Å)", "In": "6 Cu at 2.72 Å and 6 Y at 3.35 Å"}, "lowest_mixture_of_other_formulas": [{"formula": "YCu4In", "space_group": "F-43m", "share_of_atoms": 0.5, "formation_energy_eV_per_atom": -0.304, "structure_is_from": "the Materials Project"}, {"formula": "YCuIn", "space_group": "P-62m", "share_of_atoms": 0.5, "formation_energy_eV_per_atom": -0.5, "structure_is_from": "the Materials Project"}], "energy_above_that_mixture_meV_per_atom": 40}, "measured": ["Measured on YInCu2 (Fm-3m): volume 17.98 Å³/atom (diffraction)."], "structure": {"cell": {"a": 4.513, "c": 8.415}, "sites": [["Y", "2c", "1/3", "2/3", 0.25], ["Cu", "4f", "1/3", "2/3", 0.5932], ["In", "2a", 0, 0, 0]], "relaxed_in": "r²SCAN", "before_relaxation": {"source": "a calculated one from the Alexandria database", "space_group": "P6_3/mmc", "cell": {"a": 4.57, "c": 8.43}, "sites": [["Y", "2c", "1/3", "2/3", 0.25], ["Cu", "4f", "1/3", "2/3", 0.5951], ["In", "2a", 0, 0, 0]]}}, "notes_on_the_results": {"notes": ["Another structure of this formula, a measured one (COD 1524632) in space group Fm-3m, lies 1 meV per atom above the crystal, which counts as a tie, and its volume is about 3% smaller.", "No lower state came from starting with parallel or opposed spins."]}, "run_times": {"relaxation_and_ground_state": ["The learned potential PET-MAD, first guess at the structure, which DFT may not use (8 atoms): 17 s on 4 vCPUs (AMD EPYC).", "r²SCAN single point, 8 runs (8 atoms): from 7 s (320 k-points, light settings) to 18 s (320 k-points, spin-polarised, light settings) on 4 vCPUs (Intel Xeon), summing to 1.7 min.", "r²SCAN single point, 3 runs (16 atoms, spin-polarised, light settings): from 8 s (192 k-points) to 10 s (160 k-points) on 16 vCPUs (AMD EPYC), summing to 28 s.", "r²SCAN relaxation (8 atoms, 320 k-points, 5 steps): 20 s on 4 vCPUs (Intel Xeon).", "r²SCAN single point with band energies (8 atoms, 405 k-points, bands at 147 k-points): 18 s on 4 vCPUs (Intel Xeon).", "Together these used 18 vCPU-minutes."]}}